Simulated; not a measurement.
{"formula": "C6H4Cl2N2NiS", "space_group": "Pmma", "property": "lattice thermal conductivity", "of": {"temperature_K": 600}, "method": {"name": "the phonons' Boltzmann equation with three-phonon, four-phonon and isotope scattering but none by spins, and wave-like tunnelling between branches, on forces from r²SCAN+rVV10", "program": "The DFT code, phono3py 4.13 and FourPhonon 1.3, with our own scripts for the force constants", "known_error": "In our tests near 300 K, some in PBEsol, crystals that were too anharmonic for this method or had imaginary modes came out at 0.3 to 4 times the measured value."}, "notes": ["The forces are those of the antiferromagnetic state that was calculated, at 0 K. Heat that the spins carry is left out, and so is their scattering of phonons. That scattering would lower the lattice's part, above all where the spins are disordered. In our test at 300 K, MnF₂, MnO and MnTe, and NiO and Fe₂O₃ with a U, came out at 0.7 to 1.4 times their measured conductivities, but Cr₂O₃ at 3.4 times.", "An element's sites are numbered in the order in which the structure lists them.", "Wavevectors q are in the reciprocal axes of the conventional cell.", "The remaining notes are on the crystal's structure and ground state.", "Without a U, the gap in r²SCAN+rVV10 of a compound with moments on an open d shell can be several times too narrow.", "r²SCAN+rVV10 can choose the wrong magnetic order, or give one to a crystal that really has none."], "caution": "Some of these results are doubtful; see the notes after them.", "structure": {"cell": {"a": 12.598, "b": 3.53, "c": 8.707}, "sites": [["Ni", "2a", 0, 0, 0], ["C", "4i", 0.1361, 0, 0.3741], ["C", "4i", 0.1929, 0, 0.2347], ["C", "4i", 0.1937, 0, 0.5074], ["N", "4i", 0.1527, 0, 0.0908], ["H", "4i", 0.0505, 0, 0.3731], ["H", "4i", 0.1525, 0, 0.6166], ["S", "2e", 0.25, 0, 0.9691], ["Cl", "4j", 0.0516, 0.5, 0.8269]], "relaxed_in": "r²SCAN+rVV10", "starting_structure": "a measured one from the Crystallography Open Database"}, "values": {"conductivity_W_per_m_K": null}, "ground_state": {"method": "r²SCAN+rVV10", "program": "dft", "energy_above_hull_meV_per_atom": 249, "magnetic_order": "antiferromagnetic"}, "notes_on_the_results": {"notes": ["The conductivity isn't settled, since the calculation gives its phonons a mean width of 14.8% of their frequencies, which is too wide for the method, whose limit is 8%. That width may be the method's error, since the crystal has stiff bonds, with phonons up to 3228 cm⁻¹, and where such bonds swing, as in a molecular ion, this method can overstate four-phonon scattering. Without four-phonon scattering, whose calculated rates are unsure once they are so high, the mean width would be 2.5%. The fitted force constants give no imaginary phonon.", "Much of the heat would pass by tunnelling between modes, which this method overestimates in a crystal of weakly bound layers, chains or molecules. The solution itself came to 1.24 W/(m K), as a mean over directions. That and the figures below may be far off, and count as no values. In our tests, crystals that were too anharmonic mostly came out at 0.4 to 0.9 times their measured conductivities, but CuI at 4 times. The force constants were fitted to the forces in 46 randomly displaced supercells, with Born charges found by perturbation theory with PBEsol+U, on the crystal as relaxed in that, with a U of 6.2 eV on Ni.", "By direction, the solution came to 1.83 W/(m K) along a, 0.81 along b and 1.09 along c. Across weak bonds the value is the least sure: in three layered crystals, other random supercells moved it by 11 to 24%, and the ratio of the best direction to the worst by up to 37%.", "The heat capacity is 2.44 MJ/(m³ K). In displacements as large as classical thermal motion's, the cubic forces are 17% of the harmonic ones. The strongest bonds set that figure, which says little of a loosely held atom. Over all the modes, most of which carry little heat, the phonons' widths are on average 14.8% of their frequencies, and would be 2.5% without four-phonon scattering. Four-phonon collisions make 38% of the scattering of those that carry the heat.", "Half of the heat is carried by phonons below 66 cm⁻¹, and nine tenths below 197, in a spectrum that reaches 3228 and whose widest gap runs from 1628 to 3176. Half is carried by free paths of over 1.9 nm, in modes that hold 1.9% of the heat capacity. Half is carried by phonons that are faster than 2.1 km/s, and half by those that live longer than 0.86 ps. These medians follow whichever modes still carry the heat, so more scattering can raise them. Those figures are of the mean over directions. In the worst one, half of the heat is carried by modes that hold 1.5% of the heat capacity, and the carriers' velocities have a median component that way of 2.0 km/s, and their lifetimes a median of 0.77 ps. In the best, those are 0.58%, 2.2 km/s and 0.90 ps.", "By frequency, 37% of the heat is carried below 50 cm⁻¹, and from there, in steps of 25 cm⁻¹, the shares are 20, 13, 7, 6, 4, 3, 2 and 3%, with 5% above 250. By branch, counted from the lowest at each wavevector, the first 6 carry 11, 13, 14, 11, 3 and 5%, and the other 90 together 43%.", "These are the 8 modes with the largest shares of the heat on this mesh of 165 wavevectors, each with its number of equivalent wavevectors, its frequency, speed and lifetime, and their joint share: branch 3 at q = (0, 1/11, 0), ×2, 41 cm⁻¹, 4.5 km/s, 4.4 ps, 6.1%; branch 4 at q = (1/3, 1/11, 1/5), ×8, 44 cm⁻¹, 3.8 km/s, 1.2 ps, 2.9%; branch 2 at q = (0, 1/11, 2/5), ×4, 39 cm⁻¹, 3.6 km/s, 2.3 ps, 2.7%; branch 4 at q = (0, 0, 1/5), ×2, 28 cm⁻¹, 3.2 km/s, 4.3 ps, 2.6%; branch 7 at q = (1/3, 1/11, 1/5), ×8, 66 cm⁻¹, 2.9 km/s, 1.2 ps, 2.2%; branch 7 at q = (1/3, 1/11, 2/5), ×8, 69 cm⁻¹, 3.3 km/s, 1.2 ps, 2.2%; branch 7 at q = (1/3, 0, 1/5), ×4, 63 cm⁻¹, 3.5 km/s, 1.4 ps, 2.1%; branch 3 at q = (1/3, 0, 1/5), ×4, 28 cm⁻¹, 1.9 km/s, 3.9 ps, 1.6%. The modes nearest Γ also stand for the longer waves that the mesh misses, so their shares, and those of the lowest frequencies, depend on the mesh. The four-phonon rates are sampled at random, so the lifetime and share of a mode that is scattered mostly that way can be far off.", "It would be 44% higher without four-phonon scattering, the same with one isotope of each element, and 1% lower by relaxation times, which treat every collision as resisting the flow. Tunnelling between modes gives 71% of it, or 0.88 W/(m K), which is left out of the shares of the heat above. Our own correction for the longest sound waves, which phono3py's mesh samples poorly, gives 3% of the conductivity. In grains of 100 nm, whose walls scatter every phonon, it is 1.23 W/(m K), or 99% as much. That includes 0.88 W/(m K) of tunnelling, which was calculated again with the walls' scattering added to the modes' widths. Of the heat in those grains, tunnelling aside, half is carried below 67 cm⁻¹ and nine tenths below 199, and the lowest three branches carry 36%. With tunnelling, the conductivity within such a grain is 1.82 W/(m K) along a, 0.78 along b and 1.08 along c. Tunnelling isn't calculated again for the mean values without four-phonon scattering and with one isotope of each element, but is held at 0.88 W/(m K).", "By the fitted force constants, the lowest optical mode at Γ is 19 cm⁻¹, moving the atoms mostly along b, with 34% of its kinetic energy on Cl, 31% on Ni and 22% on C (15% on C1); and the lowest mode of the waves that double the cell, at q = (1/2, 0, 0), is 10 cm⁻¹, moving the atoms mostly along b, with 30% of its kinetic energy on Cl, 26% on Ni, 21% on C (11% on C1) and 10% on N. Under 40 cm⁻¹ the fit can be off by tens of cm⁻¹, and can hide a weak instability. A mode can be low because its atoms are heavy, so these shares needn't show which atom is held most loosely.", "At 600 K its phonons are strongly damped. Heat then also shifts their frequencies, which is left out, and can change the value by a third or more. The widths and the four-phonon share may be too high, and the conductivity too low, since the crystal has stiff bonds, with phonons up to 3228 cm⁻¹, and where such bonds swing, as in a molecular ion, this method can overstate four-phonon scattering. Hydrogen's zero-point motion is large, and its effect on the force constants is left out. In our test, r²SCAN gave LiH 1.5 times its measured conductivity, and NaH 3 times a pressed pellet's.", "In its harmonic spectrum, by frozen waves, a mode at Γ or on the zone's boundary is too soft, beside the calculation's noise, to be sure of its frequency or that it's real."]}, "run_times": {"this_property": ["Drawing of randomly displaced supercells: 2 s on 4 vCPUs (AMD EPYC).", "r²SCAN+rVV10 single point, 50 runs (spin-polarised): from 19 s (96 atoms, 2×2×2 k-mesh) to 83 s (160 atoms, 12 k-points) on 16 vCPUs (AMD EPYC), summing to 32 min.", "PBEsol+U single point (32 atoms, 32 k-points, spin-polarised): 31 s on 4 vCPUs (AMD EPYC).", "PBEsol+U relaxation, 2 runs (32 atoms, spin-polarised): 21 s (96 k-points, 2 steps) and 28 s (32 k-points, 10 steps) on 16 vCPUs (AMD EPYC).", "PBEsol+U single point with band energies, 4 runs (32 atoms, 96 k-points, spin-polarised): from 17 s (bands at 13 k-points) to 32 s (bands at 69 k-points) on 16 vCPUs (AMD EPYC), summing to 89 s.", "PBEsol+U DFPT permittivity and Born charges with their ground state (32 atoms, 48 k-points, further k-points of its own for the field's response, spin-polarised): 73 s on 16 vCPUs (AMD EPYC).", "phono3py and FourPhonon, phonon Boltzmann transport with three-phonon scattering and randomly sampled four-phonon processes, after a fit of force constants to given forces (32 atoms, 165 three-phonon q-points): 4.9 min on 16 vCPUs (AMD EPYC).", "Together these used 11 vCPU-hours."]}}